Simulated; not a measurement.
{"step": "CH3NH2* → CH2NH2* + H*", "face": "η₂-CuAl(001)", "about": "Part of a network of reactions for the thermal atomic layer deposition of CuAl on itself. The slab was cut from the crystal at rev-vdW-DF2's lattice (a = 12.064, b = 4.085, c = 6.914 Å), and is 11.3 Å thick, with its lowest 70% of atoms held and Al and Cu outermost. That cell is monoclinic, with β = 124.9°. In rev-vdW-DF2 it had the lowest surface energy of 43 endings of 6 low-index faces that aren't polar, each in its smallest cell, at chemical potentials midway between those of the film's equilibria with its two neighbouring solids. In rev-vdW-DF2's tests of this slab with Cl, CO and an adatom, a finer k-mesh than the energies' moved an energy of adsorption by up to 0.02 eV (1.6%), a wider cell (where the site was the same) by 0.01 eV (1.1%), and more held layers by 0.05 eV (3.6%), where the percentages are of those energies' mean size. The film is taken to be this form of the crystal, though it may grow in another, or be amorphous.", "method": "Plane-wave PAW DFT in our DFT code. rev-vdW-DF2 made the structures and vibrations, from starts that learned potentials proposed, and r²SCAN+rVV10, optB88-vdW and RPBE are single points on those structures. optB88-vdW is close kin to rev-vdW-DF2, so their agreement shows little, and RPBE has no dispersion, so it binds large fragments too weakly. A star marks what is adsorbed. Each fragment is alone in its cell on a clean face, where a film that grows is crowded and rough. Energies are electronic, with no zero-point energy unless they say so. The slab is Al60Cu55, with its lowest 80 atoms held, in a cell of 1.23 nm² by 27.5 Å, with a dipole correction. Its k-mesh is 2×2 shifted for structures and 3×3 shifted for energies, which are extrapolated from a Gaussian smearing of 0.2 eV. Each energy had a search for lower electronic states. rev-vdW-DF2's also tested for a magnet, and the other methods have spin only where it found one. Wavenumbers are with the slab held still, so by the reduced mass the stretch of a bond to one of its atoms is too low, by up to about half where that atom is much the lighter. Reactants and products are each at their lowest found, and apart, from runs that aren't among those timed here. Free molecules and solids were relaxed in rev-vdW-DF2 too, in cells and meshes of their own, and each method has one cutoff for them and the slab. Atoms count as bonded within 1.22 times the sum of their covalent radii plus 0.1 Å, and hollows of different stacking aren't told apart.", "search": "The learned potential PET-MAD began 18 scans and 40 guesses with the bonds half made, and refined the lowest, which it also tried at 24 other places. Another learned potential climbed from 32 copies of the lowest tops. DFT tried 2 of the lowest paths, and a lower one may exist. Moves between sites and conformers are taken to be faster than the step. One calculator jumped between all these structures, which is the likely cause of any warning on its trajectory's energy.", "known_errors": ["Against 15 barriers of small molecules on Ru, Rh, Ir and NiAl, derived from measurements (three are those of functionals that match molecular beams, one of them RPBE), the mean absolute error was 0.41 eV (46% of the mean size) in rev-vdW-DF2, 0.50 (55%) in r²SCAN+rVV10, 0.35 (39%) in optB88-vdW and 0.16 (18%) in RPBE. On average rev-vdW-DF2 put the 7 from the gas 0.56 eV (77%) too low, the 5 splittings on the surface 0.29 eV (31%) too low and the 3 recombinations 0.28 eV (22%) too high. In rev-vdW-DF2, 29 differences between them of over 0.2 eV (0.87 on average) were 58% off, and 86% had the right sign. So rev-vdW-DF2 missed our pass mark (0.2 eV and 25%, with differences under 50% off and 85% right in sign). RPBE met it. Trends between faces are barely tested. No measured case had a halogen, a precursor or a large ligand, or was on Mo or a silicide.", "A random 162 steps were searched again on PET-MAD alone, about three times as hard and from another seed. In rev-vdW-DF2 its top was over 0.1 eV lower (about 14% of a typical barrier) in 24, and that much higher in 11. Only 10 of the lower ones were converged saddles that lead to the products, and those were at most 0.5 eV lower.", "As a test of the program alone, VASP made r²SCAN+rVV10 single points on the same structures for 1099 steps of smaller fragments without spin. Its barriers differed from our DFT code's by a mean 0.004 eV (0.6% of their mean size), and by at most 0.03."], "outcome": "The top is a saddle that was converged on DFT's forces, with a negative curvature along its mode. DFT relaxations from its two sides gave the structures before and after it. Those could stop at 0.05 eV/Å, so either may be a shelf and no true minimum.", "top_above_the_reactants_eV": {"rev-vdW-DF2": 1.49, "r²SCAN+rVV10": 1.59, "optB88-vdW": 1.53, "RPBE": 1.64, "range": "0.15 eV, 10% of their mean size (0.10 eV without RPBE)"}, "top_above_the_free_molecule_eV": {"rev-vdW-DF2": 0.14, "r²SCAN+rVV10": 0.12, "optB88-vdW": 0.15, "RPBE": 0.84, "range": "0.72 eV, 230% of their mean size (0.03 eV without RPBE)", "signs": "agree"}, "reaction_energy_eV": {"rev-vdW-DF2": -0.09, "r²SCAN+rVV10": 0.01, "optB88-vdW": -0.19, "RPBE": 0.04, "range": "0.23 eV, of values near zero (0.20 eV without RPBE)", "signs": "differ, but only by RPBE's"}, "rates": {"about": "By transition-state theory, at kT/h over the highest in free energy of the top and the two sides, with no tunnelling, diffusion or count of equivalent paths. Where two fragments meet, a constant is per site, and is to be multiplied by both coverages. The adsorbate's atoms vibrate harmonically on a rigid slab, with imaginary modes and those under 50 cm⁻¹ raised to that, which understates the entropy of what is loosely bound.", "°C": [200, 300, 400], "forward": {"rev-vdW-DF2_zero_point_change_to_the_top_eV": -0.19, "rev-vdW-DF2_prefactor_over_the_top_at_300_°C_per_s": "5.4e+11", "log10_rate_constant_per_s": {"rev-vdW-DF2": [-2.1, 0.3, 2.1], "r²SCAN+rVV10": [-3.1, -0.5, 1.3], "optB88-vdW": [-2.6, -0.1, 1.7], "RPBE": [-3.7, -0.9, 1.0], "range": [1.6, 1.2, 1.1], "range_without_RPBE": [1.0, 0.8, 0.8]}}, "backward": {"rev-vdW-DF2_zero_point_change_to_the_top_eV": -0.05, "rev-vdW-DF2_prefactor_over_the_top_at_300_°C_per_s": "8.3e+12", "log10_rate_constant_per_s": {"rev-vdW-DF2": [-3.4, -0.5, 1.5], "r²SCAN+rVV10": [-3.4, -0.6, 1.5], "optB88-vdW": [-5.0, -1.9, 0.4], "RPBE": [-3.6, -0.7, 1.4], "range": [1.6, 1.4, 1.1], "range_without_RPBE": [1.6, 1.4, 1.1]}}, "from_the_gas": {"about": "Of an ideal gas that is trapped at every collision, and then either leaves or takes this step, on 15 sites a nm².", "collisions_per_site_and_s_at_10_Pa": [14000.0, 13000.0, 12000.0], "log10_chance_per_collision": {"rev-vdW-DF2": [-5.2, -5.0, -4.9], "r²SCAN+rVV10": [-5.0, -4.9, -4.7], "optB88-vdW": [-5.3, -5.1, -5.0], "RPBE": [-12.7, -11.2, -10.2], "range": [7.7, 6.3, 5.5], "range_without_RPBE": [0.3, 0.2, 0.3]}}}, "in_rev-vdW-DF2": {"apart": {"CH3NH2*": "N to 1 Al", "CH2NH2*": "C to 1 Al; N to 1 Al", "H*": "H to 1 Al"}, "along_the_path": {"before": {"eV_against_the_top_on_the_structures_mesh": -1.43, "parting_C1–H4_Å": 1.1, "bonded": "N to 1 Al"}, "top": {"eV_against_the_top_on_the_structures_mesh": 0.0, "parting_C1–H4_Å": 1.53, "bonded": "C to 1 Al; H to 1 Al; N to 1 Al"}, "after": {"eV_against_the_top_on_the_structures_mesh": -1.11, "parting_C1–H4_Å": 2.66, "bonded": "C to 1 Al; H to 1 Cu; N to 1 Al"}}, "at_the_top": {"bonds_to_the_slab_Å": {"C1–Al(s)": [2.32], "H4–Al(s)": [1.8], "N5–Al(s)": [2.08]}, "own_bonds_Å": {"C1–H2": 1.11, "C1–H3": 1.1, "C1–N5": 1.49, "N5–H6": 1.04, "N5–H7": 1.03}, "bader_charge_e": -0.63, "bader_charges_e": {"C1": -0.07, "H2": 0.03, "H3": 0.03, "H4": -0.16, "N5": -1.19, "H6": 0.35, "H7": 0.37}, "work_function_eV": {"clean": 4.09, "with_it": 3.53}, "largest_move_of_a_slab_atom_Å": 0.24, "wavenumbers_cm-1": "1256i 131 192 217 306 360 568 656 808 943 1023 1044 1165 1238 1335 1412 1531 2887 2994 3186 3345", "structure_Å": "C1 0.00 0.00 2.01; H2 -1.10 -0.07 1.92; H3 0.25 0.47 2.97; H4 1.13 0.73 1.27; N5 0.56 -1.37 1.89; H6 1.59 -1.30 1.87; H7 0.31 -1.94 2.71; Al(s) -0.08 1.15 0.00; Al(s) 0.12 -2.43 0.15"}}, "notes": ["No barrier was sought between the gas and its adsorbed state."], "run_times": ["a search for a fragment's poses with the learned potential PET-MAD (122 atoms): 249 s on 16 vCPUs (Intel Xeon).", "a search for a step's saddles with the learned potential PET-MAD (122 atoms): 1,580 s on 16 vCPUs (AMD EPYC).", "rev-vdW-DF2 search for a saddle and its ends in our DFT code, with the learned potential PET-MAD choosing the steps (122 atoms): 975 s on 16 vCPUs (AMD EPYC).", "rev-vdW-DF2 relaxation of a slab in our DFT code (115 atoms): 109 s on 16 vCPUs (Intel Xeon).", "rev-vdW-DF2 single point on a slab in our DFT code, with a search for lower electronic states, 3 runs (115 to 122 atoms): 61 to 696 s each on 16 vCPUs (AMD EPYC, Intel Xeon).", "r²SCAN+rVV10 single point on a slab in our DFT code, with a search for lower electronic states, 2 runs (115 to 122 atoms): 171 to 516 s each on 16 vCPUs (AMD EPYC, Intel Xeon).", "optB88-vdW single point on a slab in our DFT code, with a search for lower electronic states, 2 runs (115 to 122 atoms): 149 to 266 s each on 16 vCPUs (Intel Xeon).", "RPBE single point on a slab in our DFT code, with a search for lower electronic states, 2 runs (115 to 122 atoms): 43 to 52 s each on 16 vCPUs (AMD EPYC).", "searches for saddles and their ends with a learned potential, and not DFT (122 atoms): 31 s on one shared H100.", "rev-vdW-DF2 force constants of an adsorbate by finite differences in our DFT code, 2 runs (122 atoms): 382 to 497 s each on 16 vCPUs (AMD EPYC)."]}